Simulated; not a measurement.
{"formula": "SnB4O7", "space_group": "Pmn2_1", "property": "relaxed structure and formation energy", "method": {"name": "r²SCAN", "program": "dft", "known_error": "On oxides and halides in our tests, it missed measured formation enthalpies by 0.07 eV per atom and volumes by 1% on average. Its competing phases and elements may have used any of our builds. Put on one zero, their energies agreed within 0.13 meV per atom in nine of ten, but about one magnetic run in fifty ended in another state."}, "notes": ["A learned potential took the relaxation's first steps, and DFT finished it. No distortion of lower symmetry was looked for, except any that an order of spins or orbitals brings, so the crystal may be unstable against one.", "The values with spin–orbit coupling rest on a further run, with no atom moved. All the others leave it out.", "The hull is built from a list of measured and predicted phases of these elements, in the same method. Most of those were relaxed by a learned potential and then loosely by DFT, which in a few left the potential's cell as it was.", "A label such as B1 counts that element's sites, in the structure's order.", "The measured crystal that matches it was made under high pressure, and may be only metastable at normal pressure.", "Our list of phases has no other structure of this formula, so none was compared.", "The gap in r²SCAN is typically 20 to 30% too narrow, by our tests."], "structure": {"cell": {"a": 10.872, "b": 4.451, "c": 4.237}, "sites": [["Sn", "2a", 0, 0.1705, 0], ["B", "4b", 0.1227, 0.6721, 0.445], ["B", "4b", 0.2489, 0.8238, 0.9143], ["O", "2a", 0, 0.768, 0.3361], ["O", "4b", 0.1382, 0.7273, 0.7744], ["O", "4b", 0.143, 0.3591, 0.3645], ["O", "4b", 0.2189, 0.8713, 0.2684]], "relaxed_in": "r²SCAN", "before_relaxation": {"source": "a measured one from the Crystallography Open Database", "space_group": "Pmn2_1", "cell": {"a": 10.864, "b": 4.448, "c": 4.24}, "sites": [["Sn", "2a", 0, 0.176, 0], ["B", "4b", 0.1225, 0.6728, 0.452], ["B", "4b", 0.2481, 0.8251, 0.9213], ["O", "2a", 0, 0.7691, 0.3414], ["O", "4b", 0.1372, 0.7267, 0.7839], ["O", "4b", 0.1422, 0.3574, 0.3718], ["O", "4b", 0.2197, 0.8702, 0.2767]]}}, "values": {"formation_energy_eV_per_atom": -2.367, "energy_above_hull_meV_per_atom": 0, "cohesive_energy_eV_per_atom": 6.36, "band_gap_eV": 4.06, "gap_is_direct": false, "least_direct_gap_eV": 4.71, "density_g_per_cm3": 4.44, "volume_Å3_per_atom": 8.54, "magnetic_order": "none", "formation_energy_with_spin_orbit_eV_per_atom": -2.364, "band_gap_with_spin_orbit_eV": 4.01, "least_direct_gap_with_spin_orbit_eV": 4.66, "dimensions_of_bonding": 3, "is_polar": true, "nearest_neighbours_Å": {"B–O": 1.41, "Sn–O": 2.29}, "neighbours": {"Sn": "5 O (1 at 2.29, 2 at 2.35 and 2 at 2.66 Å) [3 more O at 2.95 to 3.02 Å]", "B1 and B2": "4 O at 1.41 to 1.56 Å", "O1 and O3": "2 B at 1.44 to 1.47 Å (129 to 130° apart) and 1 Sn at 2.29 to 2.35 Å", "O2": "2 B at 1.41 and 1.43 Å (124° apart) and 1 Sn at 2.66 Å", "O4": "3 B (1 at 1.53, 1 at 1.55 and 1 at 1.56 Å)"}, "lowest_mixture_of_other_formulas": [{"formula": "B2O3", "space_group": "P3_121", "share_of_atoms": 0.556, "formation_energy_eV_per_atom": -2.544, "structure_is_from": "the Materials Project"}, {"formula": "Sn3B4O9", "space_group": "P2_1/c", "share_of_atoms": 0.444, "formation_energy_eV_per_atom": -2.142, "structure_is_from": "OQMD"}], "energy_above_that_mixture_meV_per_atom": -1}, "measured": ["Measured at an unlisted temperature: a = 10.864 Å, b = 4.448 Å and c = 4.240 Å (Knyrim et al., Chemistry of Materials, 2007; COD 4001283). That crystal was made under high pressure. The relaxed volume is 0.1% larger. In the measured cell, the relaxed fractional coordinates put every atom within 0.04 Å of its measured place.", "Measured: density 4.44 g/cm³ (β, calculated from X-ray cell)."], "notes_on_the_results": {"notes": ["Through its 5 O, Sn shares corners with 10 B. Through its 4 O, B1 shares corners with 3 Sn and 5 B (B–O–B 118 to 130°). Through its 4 O, B2 shares corners with 2 Sn and 6 B (B–O–B 118 to 129°).", "The formation energy is relative to grey Sn, α-rhombohedral B and O₂ molecules.", "The relaxed crystal is itself among the listed phases, one from the Materials Project, and the Materials Project or the COD lists a sample in its space group.", "No moments survive from a start with parallel spins.", "The band gap is indirect, from the zone-boundary point k = (0, 0.5, 0) to Γ. The least direct gap lies at Γ. Here k is in the reciprocal axes of the conventional cell."]}, "run_times": {"relaxation_and_ground_state": ["The learned potential PET-MAD, first guess at the structure, which DFT may not use (24 atoms): 11 s on 4 vCPUs (AMD EPYC).", "r²SCAN single point, 3 runs (24 atoms): from 10 s (32 k-points) to 21 s (60 k-points, spin-polarised) on 4 vCPUs (AMD EPYC), summing to 51 s.", "r²SCAN relaxation (24 atoms, 60 k-points, 6 steps): 10 s on 16 vCPUs (AMD EPYC).", "r²SCAN single point with band energies (24 atoms, 60 k-points, bands at 87 k-points): 14 s on 16 vCPUs (AMD EPYC).", "r²SCAN single point with band energies (24 atoms, 60 k-points, bands at 15 k-points): 14 s on 4 vCPUs (AMD EPYC).", "r²SCAN+SOC single point with band energies (24 atoms, 32 k-points, bands at 14 k-points): 14 s on 16 vCPUs (AMD EPYC).", "Together these used 15 vCPU-minutes."]}}